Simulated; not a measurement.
{"formula": "TiN", "space_group": "Fm-3m", "property": "relaxed structure and ground state", "method": {"name": "PBE0", "program": "dft", "in_general": "The crystal is relaxed with density functional theory in a plane-wave PAW code, using PBE0, a hybrid functional with a quarter of exact exchange, with spin. DFT starts from a learned potential's guess (PET-MAD or PET-OMat) where that lies near the starting structure, and from the starting structure too where the guess goes far. A few collinear magnetic orders are tried wherever a moment survives, and the relaxation keeps the starting symmetry unless such an order lowers it. All this is at 0 K, for perfectly ordered crystals, without zero-point energy, spin–orbit coupling, a Hubbard U or long-range dispersion forces. Here r²SCAN relaxes each crystal first and searches its magnetic orders. PBE0 then relaxes it again on a coarser k-mesh, and its energy is corrected to the usual mesh by the change that r²SCAN shows between the two. In HSE06, where we tested it, that leaves an error of about 2 meV per atom in an insulator, and up to 20 in a metal. Where both functionals give a crystal no moments and a gap of over 0.15 eV, and r²SCAN shows that the coarser mesh displaces its structure, that is corrected in the same way."}, "notes": ["PBE0 began from r²SCAN's result, and ran on a coarser k-mesh. Its energy is corrected to the usual mesh by the change that r²SCAN shows between the two, which in a metal leaves it uncertain by 5 to 20 meV per atom."], "caution": "Some of these results are doubtful; see the notes after them.", "structure": {"cell": {"a": 4.206}, "sites": [["Ti", "4a", 0, 0, 0], ["N", "4b", 0.5, 0.5, 0.5]], "relaxed_in": "PBE0", "starting_structure": "a measured one from the Crystallography Open Database", "before_relaxation": {"space_group": "Fm-3m", "cell": {"a": 4.238}, "sites": [["Ti", "4a", 0, 0, 0], ["N", "4b", 0.5, 0.5, 0.5]]}}, "values": {"volume_Å3_per_atom": 9.3, "density_g_per_cm3": 5.52, "formation_energy_eV_per_atom": -1.797, "band_gap_eV": 0.0, "magnetic_order": "none"}, "measured": ["Measured at an unlisted temperature: a = 4.238 Å (Acta Chemica Scandinavica, 1954; COD 1100036). The relaxed volume is 2.2% smaller."], "notes_on_the_results": {"notes": ["Relaxed TiN: space group Fm-3m, 2 atoms in the primitive cell, 9.30 Å³ per atom, 5.52 g/cm³", "Neighbours: Ti has 6 N at 2.10 Å and 12 Ti at 2.97 Å [TiN₆ octahedron]. N has 6 Ti at 2.10 Å.", "Formation energy: −1.797 eV per atom, from ω-Ti (space group P6/mmm, ferrimagnetic in the lowest state that our search found in PBE0, unlike the real metal; PBE0 puts this form 38 meV per atom lower than hcp Ti) and N₂ molecules.", "Magnetism: no moments. r²SCAN gives no moments. A start with parallel high spins in PBE0 ends with a net moment of 0.08 μB per formula unit, on 2,744 k-points. So faint a moment can come from the mesh, and it was tested on two finer ones. On 4,913 points it shrinks to 0.01 μB, which is too small for us to count, and lowers the energy by 0.08 meV per atom. Held at its first size there, it raises the energy by 0.98 meV per atom. On 8,000 points it dies away. Held at its first size there, it raises the energy by 2.34 meV per atom. So the state without moments is given. The DFT code warns that on 4,913 and on 8,000 points the held run is probably on a saddle, so a held moment may lie lower there than is given. The DFT code warns that on 4,913 and on 8,000 points the run without spin is probably on a saddle, so the state without moments may lie lower there than is given.", "r²SCAN had relaxed the crystal to 9.48 Å³ per atom.", "Band gap (PBE0): none, so it is a metal."], "on_the_method": {"caveats": ["The DFT code warns that on 4,913 and on 8,000 points the held run is probably on a saddle, so a held moment may lie lower there than is given. The DFT code warns that on 4,913 and on 8,000 points the run without spin is probably on a saddle, so the state without moments may lie lower there than is given."]}}, "run_times": {"this_calculation": ["r²SCAN single point, 10 runs (2 atoms): from 1 s (14×14×14 k-mesh, light settings) to 14 s (22×22×22 k-mesh, spin-polarised) on 4 vCPUs (Intel Xeon), summing to 57 s.", "r²SCAN relaxation, 2 runs (2 atoms): 4 s (17×17×17 k-mesh, 4 steps) and 5 s (22×22×22 k-mesh, 3 steps) on 4 vCPUs.", "r²SCAN+U single point, 10 runs: from 2 s (2 atoms, 14×14×14 k-mesh, light settings) to 61 s (4 atoms, 1,323 k-points, spin-polarised) on 4 vCPUs (Intel Xeon), summing to 3.0 min.", "r²SCAN+U search for the lowest filling of the orbitals (2 atoms, 5×5×5 k-mesh, spin-polarised, light settings): 10 s on 4 vCPUs (Intel Xeon).", "PBE0 single point, 7 runs: from 52 s (2 atoms, 14×14×14 k-mesh) to 17 min (4 atoms, 1,372 k-points, spin-polarised) on 16 vCPUs (AMD EPYC), summing to 28 min.", "PBEsol+U single point, 7 runs (spin-polarised): from 2 s (2 atoms, 5×5×5 k-mesh) to 5 s (4 atoms, 64 k-points) on 4 vCPUs (Intel Xeon), summing to 22 s.", "PBEsol+U search for the lowest filling of the orbitals, 2 runs (spin-polarised, light settings): 12 s (2 atoms, 5×5×5 k-mesh) and 20 s (4 atoms, 64 k-points) on 4 vCPUs (Intel Xeon).", "PBE0 single point, with its SCF unconverged, 2 runs (4 atoms, 1,372 k-points, spin-polarised): 91 s to 2.5 min each on 16 vCPUs.", "PBE0 relaxation, 2 runs (2 atoms, 14×14×14 k-mesh, 4 steps): 95 s and 2.7 min (spin-polarised) on 16 vCPUs (AMD EPYC).", "PBE0 single point, 8 runs (2 atoms): from 52 s (17×17×17 k-mesh) to 76 min (20×20×20 k-mesh, spin-polarised) on 16 vCPUs (Intel Xeon), summing to 2.1 h.", "PBEsol+U single point (2 atoms, 5×5×5 k-mesh, spin-polarised): 2 s on 4 vCPUs (Intel Xeon).", "Together these used 43 vCPU-hours."]}}